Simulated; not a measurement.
{"fragment": "OH", "formula": "HO", "covered_by": "O*, 8 in the cell, or 7.8 a nm²", "face": "Ir(111)", "about": "Part of a network of reactions for the thermal atomic layer deposition of Ir on itself. The slab was cut from the crystal at rev-vdW-DF2's lattice (a = 3.859 Å), and is 11.1 Å thick, with its lowest 67% of atoms held. In rev-vdW-DF2's tests of this slab with Cl, CO and an adatom, a finer k-mesh than the energies' moved an energy of adsorption by up to 0.02 eV (1.0%), a wider cell (where the site was the same) by 0.05 eV (2.3%), and more held layers by 0.06 eV (2.9%), where the percentages are of those energies' mean size.", "method": "Plane-wave PAW DFT in our DFT code. rev-vdW-DF2 made the structures and vibrations, from starts that learned potentials proposed, and r²SCAN+rVV10, optB88-vdW and RPBE are single points on those structures. optB88-vdW is close kin to rev-vdW-DF2, so their agreement shows little. RPBE has no dispersion, so it binds large fragments too weakly, to the slab and to each other. A star marks what is adsorbed. Energies are electronic, with no zero-point energy unless they say so. PET-MAD ran with D3 dispersion. The slab is Ir96, with its lowest 64 atoms held, in a cell of 1.03 nm² by 27.5 Å, with a dipole correction. Its k-mesh is 2×2 shifted for structures and 3×3 shifted for energies, which are extrapolated from a Gaussian smearing of 0.2 eV. Each energy had a search for lower electronic states. rev-vdW-DF2's also tested for a magnet, and the other methods have spin only where it found one. In a bond or a structure the slab's atoms are marked (s) and the layer's (l), and z is from the slab's highest atom under the layer alone. Atoms count as bonded within 1.22 times the sum of their covalent radii plus 0.1 Å, and hollows of different stacking aren't told apart. Wavenumbers are with the slab held still, so by the reduced mass the stretch of a bond to one of its atoms is too low, by up to about half where that atom is much the lighter. The layer is held still too, so the stretch of a heavy atom's bond to one of its light atoms can be several times too low. The layer's copies are spectators, and whatever the equation names is added to them. Every structure has that same count, which stay whole on the slab but are arranged anew, and its energy is taken against the layer alone, as its own search arranged it, which needn't be the lowest way. What is added can squeeze the spectators into the rest of a small cell, which can cost more than on a wide face at this coverage. Only a metal atom that is added, bare or in a complex, may bond to spectators, and not if one of its ligands is their like. Any other bond to one counts as another species, and so as another step. Whether such a layer would form, or last at a process's temperature, isn't tested here.", "the_layer_alone_in_rev-vdW-DF2": {"copies_by_their_bonds": {"O to 3 Ir": 8}}, "known_errors": ["Against 9 binding energies of H, O and small molecules on Ru, Rh and Ir, derived from measurements, the mean absolute error was 0.33 eV (29% of the mean size) in rev-vdW-DF2, 0.49 (43%) in r²SCAN+rVV10, 0.33 (29%) in optB88-vdW and 0.29 (25%) in RPBE. In rev-vdW-DF2, all of them were too strong. RPBE's error is mostly that of NH₃ and two alkanes, which it binds too weakly or not at all. In rev-vdW-DF2, 7 differences between them of over 0.2 eV (0.61 on average) were 25% off, and 100% had the right sign. So rev-vdW-DF2 missed our pass mark (0.2 eV and 25%, with differences under 50% off and 85% right in sign). Trends between faces are barely tested. No measured case had a halogen, a precursor or a large ligand, or was on Mo or a compound.", "That check is of clean faces. Among spectators only two values were checked, water's binding among O on Ru and CO's barrier to burning among O on Rh (with 0.44 of a layer, against the measured 0.5), and the mean absolute error was 0.18 eV (20% of the mean size) in rev-vdW-DF2, 0.33 (37%) in r²SCAN+rVV10, 0.18 (21%) in optB88-vdW and 0.27 (30%) in RPBE. These are too few for a pass.", "A lower arrangement may exist. A fragment that is no step's reactant has seldom had such a start.", "Of 161 random states and tops on covered faces, a search twice as long from another seed found one lower by over 0.1 eV for 29 (18%), by 1.12 eV at most, and only a higher one for 25. It found one for 1 of the 2 that had none.", "In 14 random cases with no spin in the narrower cells, VASP's r²SCAN+rVV10 gave the saddles' heights over their two ends within 0.008 eV of this program's on average (1.0% of their mean size), and 0.04 eV at worst."], "search": "The learned potential PET-MAD relaxed 56 starts, and then 32 changes to the lowest. Some were set aside, as it bonded to a spectator (2 starts). Another learned potential relaxed the lowest again. DFT relaxed 5 of the proposed structures.", "reaction": "H2O(g) → OH* + 0.5 H2(g)", "its_energy_eV": {"covered": {"rev-vdW-DF2": 0.61, "r²SCAN+rVV10": 0.54, "optB88-vdW": 0.59, "RPBE": 1.03, "range": "0.49 eV, 71% of their mean size (0.07 eV without RPBE)", "signs": "agree"}, "clean": {"rev-vdW-DF2": 0.2, "r²SCAN+rVV10": 0.1, "optB88-vdW": 0.18, "RPBE": 0.67}}, "rise_from_the_clean_face_eV": {"rev-vdW-DF2": 0.41, "r²SCAN+rVV10": 0.44, "optB88-vdW": 0.41, "RPBE": 0.36, "range": "0.08 eV, 20% of their mean size (0.03 eV without RPBE)", "signs": "agree"}, "in_rev-vdW-DF2": {"bonded": "O to 1 Ir", "bonded_on_the_clean_face": "O to 2 Ir", "bonds_to_the_slab_Å": {"O1–Ir(s)": [1.97]}, "own_bonds_Å": {"O1–H2": 0.98}, "bader_charge_e": -0.36, "bader_charges_e": {"O1": -0.91, "H2": 0.55}, "work_function_eV": {"the_layer_alone": 6.22, "with_it": 6.28}, "wavenumbers_cm-1": "141 154 223 533 921 3588", "to_the_nearest_spectators_Å": ["H2–O(l) 2.41", "O1–O(l) 3.16", "O1–O(l) 3.24"], "structure_Å": "O1 0.00 0.00 1.93; H2 -0.79 0.45 2.28; Ir(s) -0.02 0.01 -0.04; O(l) -2.69 1.54 1.27; O(l) 0.03 -3.08 1.21; O(l) 2.73 1.59 1.21"}, "run_times": ["a search for a fragment's layers with the learned potential PET-MAD (114 atoms): 1,346 s on 16 vCPUs (AMD EPYC).", "anneals by molecular dynamics, and relaxations with a learned potential, and not DFT (104 atoms): 141 s on one shared H100.", "relaxations with a learned potential, and not DFT, 2 runs (104 to 106 atoms): 1 to 2 s each on one shared H100.", "rev-vdW-DF2 relaxation of a slab in our DFT code, 9 runs (104 to 106 atoms): 69 to 217 s each on 16 vCPUs (AMD EPYC, Intel Xeon).", "rev-vdW-DF2 single point on a slab in our DFT code, with a search for lower electronic states, 3 runs (104 to 106 atoms): 40 to 704 s each on 16 vCPUs (AMD EPYC, Intel Xeon).", "a search for a fragment's poses with the learned potential PET-MAD (98 atoms): 75 s on 16 vCPUs (AMD EPYC).", "a search for a fragment's poses among spectators with the learned potential PET-MAD (106 atoms): 257 s on 16 vCPUs (AMD EPYC).", "r²SCAN+rVV10 single point on a slab in our DFT code, with a search for lower electronic states, 2 runs (104 to 106 atoms): 213 to 236 s each on 16 vCPUs (AMD EPYC).", "optB88-vdW single point on a slab in our DFT code, with a search for lower electronic states, 2 runs (104 to 106 atoms): 60 to 210 s each on 16 vCPUs (AMD EPYC, Intel Xeon).", "RPBE single point on a slab in our DFT code, with a search for lower electronic states, 2 runs (104 to 106 atoms): 47 to 172 s each on 16 vCPUs (AMD EPYC, Intel Xeon).", "rev-vdW-DF2 force constants of an adsorbate by finite differences in our DFT code (106 atoms): 603 s on 16 vCPUs (Intel Xeon)."]}